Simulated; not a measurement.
{"formula": "BaPdO3", "space_group": "C2/m", "property": "spin–orbit splittings at the band edges", "method": {"name": "r²SCAN with spin–orbit coupling", "program": "dft", "known_error": "In our tests on 11 semiconductors with no atom heavier than tellurium, r²SCAN's split-off energies were typically 5% under the measured ones (in Carrier and Wei, arXiv:cond-mat/0403409), while its gaps are usually too narrow, and its spin splittings have had only one test against measurement (Sakano et al., arXiv:1205.3005)."}, "notes": ["The bands, and so the gap, were made self-consistent with spin–orbit coupling, with no atom moved.", "The crystal has an inversion, which with time reversal keeps every level twofold, so no band's spins are split.", "Coordinates of k are in the reciprocal axes of the conventional cell.", "The remaining notes are on the crystal's structure and ground state.", "In our tests on compounds of Rh, Ir, Pd, Pt or Au with oxygen or a halogen, the gap in r²SCAN was typically 30 to 50% narrower than HSE06's, which may itself be too wide."], "caution": "The crystal's structure or ground state is in some doubt; see the notes after the results.", "values": {"r²SCAN_gap_without_the_coupling_eV": 1.83, "r²SCAN_gap_with_the_coupling_eV": 1.82, "valence_top_at": "zone-boundary point k = (0.5, 0.5, 0)", "conduction_bottom_at": "near k = (0.71, 0.47, −0.41)", "valence_spin_splitting_meV": 0, "valence_spin_splitting_coefficient_α_eV_Å": 0, "conduction_spin_splitting_meV": 0, "conduction_spin_splitting_coefficient_α_eV_Å": 0}, "structure": {"cell": {"a": 10.012, "b": 5.702, "c": 5.316, "beta": 100.14}, "sites": [["Ba", "4i", 0.3321, 0, 0.2619], ["Pd", "2a", 0, 0, 0], ["Pd", "2c", 0, 0, 0.5], ["O", "4i", 0.1537, 0, 0.8029], ["O", "8j", 0.0774, 0.2297, 0.2778]], "relaxed_in": "r²SCAN", "starting_structure": "a calculated one from the Open Quantum Materials Database"}, "ground_state": {"method": "r²SCAN", "program": "dft", "energy_above_hull_meV_per_atom": 16, "magnetic_order": "none"}, "notes_on_the_results": {"notes": ["Without the coupling, neither edge is a threefold level that lies clear of the other bands, so no split-off energy is given.", "The remaining notes are on the crystal's structure and ground state.", "The crystal lies 16 meV per atom above another structure of this formula, one built by analogy with a form of BaMnO₃, in space group P6_3cm."]}, "run_times": {"this_property": ["r²SCAN+SOC single point with band energies (10 atoms, 72 k-points, with a search for the band edges over many further k-points): 12 s on 16 vCPUs (AMD EPYC)."]}}